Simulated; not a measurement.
{"formula": "Ba2PtZn6Al", "space_group": "R-3m", "property": "electric field gradients and quadrupole couplings", "method": {"name": "r²SCAN", "program": "dft", "known_error": "These runs use's own PAW data, which differ from the ground state's."}, "notes": ["The gradients are for atoms at rest. Vzz is the tensor's principal value of largest size. A coupling is the size of eQVzz/h, for the isotope's tabulated quadrupole moment Q (Stone, IAEA, INDC(NDS)-0833, 2021).", "Spin–orbit coupling is left out, which can move the gradients at and beside Pt. In our tests it moved some heavy elements' by next to nothing, and Bi's in Bi₂Se₃ by over half.", "We haven't compared a gradient at Pt with measurement, so the known error doesn't cover it."], "caution": "Some of these results are doubtful; see the notes after them.", "values": {"sites": {"Ba": {"Vzz_1e21_V_per_m2": -8.67, "asymmetry": 0.0, "isotope": "137Ba", "quadrupole_coupling_size_MHz": 49.5, "highest_NQR_line_MHz": 24.7}, "Pt": {"Vzz_1e21_V_per_m2": 5.42, "asymmetry": 0.02, "Vzz_axis": "along c"}, "Zn": {"Vzz_1e21_V_per_m2": -8.48, "asymmetry": 0.09, "isotope": "67Zn", "quadrupole_coupling_size_MHz": 25.0, "highest_NQR_line_MHz": 7.5}, "Al": {"Vzz_1e21_V_per_m2": 1.02, "asymmetry": 0.01, "isotope": "27Al", "quadrupole_coupling_size_MHz": 3.63, "highest_NQR_line_MHz": 1.09}}}, "structure": {"cell": {"a": 6.629, "c": 17.758}, "sites": [["Ba", "6c", 0, 0, 0.206], ["Pt", "3a", 0, 0, 0], ["Zn", "18h", 0.1319, 0.8681, 0.619], ["Al", "3b", 0, 0, 0.5]], "relaxed_in": "r²SCAN", "starting_structure": "a calculated one from the Alexandria database"}, "ground_state": {"method": "r²SCAN", "program": "dft", "energy_above_hull_meV_per_atom": 89, "magnetic_order": "none"}, "notes_on_the_results": {"notes": ["By Löwdin's projections in the DFT code, Pt's d orbitals hold 9.31 electrons, and dxy + dx²−y² − (dxz + dyz)/2 − dz² is −0.06, with z along the axis of Vzz. These counts move charge from anions to cations, so they compare only between sites with like neighbours, and to about 0.03 electron. A positive imbalance makes Vzz more positive, but uneven p orbitals, which aren't counted, often outweigh it.", "The gradient at Pt is what is left of large parts that cancel.", "At Ba, Zn and Al, a coarser mesh of k-points may change the gradient by up to a quarter, or by 0.04 × 10²¹ V/m² where it is small.", "The remaining notes are on the crystal's structure and ground state.", "The crystal's relaxation began in space group C2/m with 10 atoms in the primitive cell, and ended within 0.03 Å of the higher symmetry of space group R-3m."]}, "run_times": {"this_property": ["r²SCAN single point with electric field gradients (10 atoms, 1,911 k-points): 93 s on 16 vCPUs (Intel Xeon).", "r²SCAN single point with electric field gradients on a coarser k-mesh as a check (10 atoms, 864 k-points): 1.9 min on 4 vCPUs (Intel Xeon).", "r²SCAN single point (10 atoms, 384 k-points): 10 s on 16 vCPUs (AMD EPYC).", "Together these used 35 vCPU-minutes."]}}